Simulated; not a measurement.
{"formula": "TiV2N", "space_group": "P4/nmm", "property": "plasma frequency and Fermi velocity", "method": {"name": "r²SCAN", "program": "The DFT code and BoltzTraP2 26.3.1", "known_error": "In our tests on 28 metals, its plasma frequencies missed the measured ones by 13% in the median and were mostly too high, most of all in the magnets Fe and FeSn, at 1.7 and 2.6 times the measured."}, "notes": ["BoltzTraP2 interpolated the bands from 3465 irreducible k-points. The sums over the Fermi surface are at 300 K, without spin–orbit coupling, averaged over magnetic domains. The plasma frequency is Drude's, unscreened. All electrons are taken to have one mean free path λ, which isn't calculated. Correlations that make electrons heavier are left out.", "These are the figures of the magnetic order that is given, and can change much with that order.", "The remaining notes are on the crystal's structure and ground state.", "r²SCAN can give a metal moments that are too large, or that the real one lacks, and can choose the wrong order."], "caution": "The crystal's structure or ground state is in some doubt; see the notes after the results.", "values": {"plasma_frequency_eV": 3.01, "rms_fermi_velocity_1e5_m_per_s": 2.59, "resistivity_times_mean_free_path_1e-16_ohm_m2": 16.3, "lowest_plasma_frequency_eV": 1.92, "highest_plasma_frequency_eV": 3.43, "resistivity_times_mean_free_path_along_best_axis_1e-16_ohm_m2": 13.5, "resistivity_times_mean_free_path_along_worst_axis_1e-16_ohm_m2": 28.0}, "structure": {"origin_choice": 2, "cell": {"a": 3.015, "c": 10.33}, "sites": [["Ti", "2c", 0.25, 0.25, 0.0977], ["V", "2c", 0.25, 0.25, 0.4285], ["V", "2c", 0.25, 0.25, 0.708], ["N", "2c", 0.25, 0.25, 0.8987]], "relaxed_in": "r²SCAN", "starting_structure": "a calculated one from the Alexandria database"}, "ground_state": {"method": "r²SCAN", "program": "dft", "energy_above_hull_meV_per_atom": 5, "magnetic_order": "antiferromagnetic"}, "notes_on_the_results": {"notes": ["The plasma frequency is 3.43 eV in the ab plane and 1.92 along c, with a root mean square of 3.01. On their own k-mesh, these sums have 0.61 states per eV and atom at the Fermi level.", "The resistivity times λ is 13.5 × 10⁻¹⁶ Ω m² in the ab plane and 28.0 along c, with a harmonic mean of 16.3.", "The remaining notes are on the crystal's structure and ground state.", "In its magnetic order, a distortion strains the crystal by up to 0.3%, which is averaged out in the structure that is given."]}, "run_times": {"this_property": ["r²SCAN single point with band energies, 15 runs (16 atoms, 486 k-points, spin-polarised): from 27 s (bands at 82 k-points) to 69 s (bands at 633 k-points) on 16 vCPUs (AMD EPYC), summing to 13 min.", "BoltzTraP2, band interpolation and Boltzmann transport, 4 runs (16 atoms, 20 bands): from 4 s (82 irreducible k-points) to 16 s (1,265 irreducible k-points) on 4 vCPUs (AMD EPYC), summing to 32 s.", "BoltzTraP2, band interpolation and Boltzmann transport (16 atoms, 20 bands, 3,465 irreducible k-points): 48 s on 32 vCPUs (Intel Xeon).", "Together these used 3.9 vCPU-hours."]}}